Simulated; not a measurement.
{"formula": "SrMnF6", "space_group": "R-3", "property": "relaxed structure and formation energy", "method": {"name": "r²SCAN+U (U = 1.7 eV on Mn)", "program": "dft", "known_error": "On oxides and halides with a U in our tests, it missed measured formation enthalpies by 0.03 eV per atom and volumes by 1% on average. Its competing phases and elements may have used any of our builds. Put on one zero, their energies agreed within 0.13 meV per atom in nine of ten, but about one magnetic run in fifty ended in another state."}, "notes": ["A learned potential took the relaxation's first steps, and DFT finished it. No distortion of lower symmetry was looked for, except any that an order of spins or orbitals brings, so the crystal may be unstable against one.", "The hull is built from a list of measured and predicted phases of these elements, in the same method. Most of those were relaxed by a learned potential and then loosely by DFT, which in a few left the potential's cell as it was.", "The energies of the metals with a U, and of O₂, F₂ and Cl₂, each have a shift that is fitted to measured formation enthalpies.", "In our tests on fluorides of Cr and Co, the method favoured the metal's higher valence by about 0.2 eV per metal atom, which bears on the energy above the hull.", "The formation energy is relative to fcc Sr (ferromagnetic in r²SCAN, unlike the real metal; the moments lower that metal by about 8 meV per Sr atom), Mn's fitted energy and F₂'s fitted energy.", "In our tests on five chlorides and bromides, the gap in r²SCAN with a U was up to 1.5 eV too narrow. We have tested no fluoride, whose gap may be several eV too narrow.", "r²SCAN+U can choose the wrong magnetic order, or give one to a crystal that really has none."], "caution": "Some of these results are doubtful; see the notes after them.", "structure": {"cell": {"a": 5.235, "c": 14.668}, "sites": [["Sr", "3a", 0, 0, 0], ["Mn", "3b", 0, 0, 0.5], ["F", "18f", -0.0306, 0.2644, 0.5718]], "relaxed_in": "r²SCAN+U (U = 1.7 eV on Mn)", "before_relaxation": {"source": "a calculated one, made by putting other elements into a structure from the Materials Project or the Crystallography Open Database and relaxing it with the learned potential PET-OMat", "space_group": "R-3", "cell": {"a": 5.699, "c": 14.858}, "sites": [["Sr", "3a", 0, 0, 0], ["Mn", "3b", 0, 0, 0.5], ["F", "18f", 0.0375, 0.2802, 0.5717]]}}, "values": {"formation_energy_eV_per_atom": -3.225, "energy_above_hull_meV_per_atom": 30, "band_gap_eV": 3.94, "gap_is_direct": false, "least_direct_gap_eV": 3.96, "density_g_per_cm3": 3.67, "volume_Å3_per_atom": 14.51, "magnetic_order": "ferromagnetic", "kind_of_order_is_decided_in_this_method": false, "net_moment_μB_per_formula_unit": 3.0, "dimensions_of_bonding": 3, "is_polar": false, "nearest_neighbours_Å": {"Mn–F": 1.81, "Sr–F": 2.45}, "neighbours": {"Sr": "6 F at 2.45 Å [SrF₆ octahedron]", "Mn": "6 F at 1.81 Å [MnF₆ octahedron]", "F": "1 Mn at 1.81 Å and 1 Sr at 2.45 Å"}, "shortest_distances_of_other_pairs_Å": {"Sr–Mn": 3.89}, "lowest_mixture_of_other_formulas": [{"formula": "MnF4", "space_group": "I4_1/a", "share_of_atoms": 0.625, "formation_energy_eV_per_atom": -2.434, "structure_is_from": "the Materials Project"}, {"formula": "SrF2", "space_group": "Fm-3m", "share_of_atoms": 0.375, "formation_energy_eV_per_atom": -4.254, "structure_is_from": "the Materials Project"}], "energy_above_that_mixture_meV_per_atom": -109}, "measured": ["Measured on SrMnF6 (BaGeF6 type, R-3m): density 4.43 g/cm³ (powder, X-ray density)."], "notes_on_the_results": {"notes": ["The lowest orders that were compared lie within 1 meV per magnetic atom of each other, so in this method the crystal would order only below about 10 K, if at all, unless other pairs of spins couple more strongly.", "Through its 6 F, Sr shares corners with 6 Mn. Through its 6 F, Mn shares corners with 6 Sr.", "The crystal lies 30 meV per atom above another structure of this formula, one built by analogy with a form of SrCrF₆, in space group R-3m. That structure has a formation energy of −3.256 eV per atom and 12.4 Å³ per atom, and is listed with 8 atoms in its primitive cell. On its own mesh of k-points, that structure's gap is 3.6 eV in r²SCAN+U (a full calculation may find another magnetic order, and a gap that differs by about 1 eV).", "The relaxed crystal is itself among the listed phases, one built by analogy with a form of CaMnF₆.", "The magnetic order is undecided, since the lowest states are too close to rank with confidence.", "The gap depends on the order: in r²SCAN+U and on the same k-points, another state, with opposed spins and no net moment, has a gap that is 0.10 eV wider.", "Occupations of the d shells' natural orbitals, out of 1 for each spin, with U = 1.7 eV on Mn: Mn, majority 0.99 × 3, 0.40 × 2 and minority 0.29 × 2, 0.13 × 3.", "The band gap is indirect, from the zone-boundary point k = (0.5, 0, 0.5) to the zone-boundary point k = (0, 0.5, 1). Both edges of the gap belong to the majority spin. The least direct gap within one spin lies at the zone-boundary point k = (0, 0.5, 1). Here k is in the reciprocal axes of the conventional cell."]}, "run_times": {"relaxation_and_ground_state": ["r²SCAN+U single point, 9 runs (spin-polarised): from 6 s (8 atoms, 4×4×4 k-mesh) to 59 s (16 atoms, 200 k-points) on 4 vCPUs, summing to 2.5 min.", "r²SCAN+U single point, 5 runs (16 atoms, spin-polarised, light settings): from 7 s to 12 s (both of those: 108 k-points) on 16 vCPUs (AMD EPYC), summing to 50 s.", "r²SCAN+U relaxation, 2 runs (8 atoms, spin-polarised): 5 s (98 k-points, 2 steps) and 26 s (4×4×4 k-mesh, 9 steps) on 4 vCPUs (Intel Xeon).", "r²SCAN+U relaxation, 2 runs (16 atoms, spin-polarised): 9 s (48 k-points, 2 steps) and 13 s (32 k-points, 9 steps) on 16 vCPUs (AMD EPYC).", "r²SCAN+U single point (8 atoms, 98 k-points, light settings): 6 s on 4 vCPUs (AMD EPYC).", "r²SCAN+U single point with band energies (8 atoms, 400 k-points, bands at 90 k-points, spin-polarised): 6 s on 16 vCPUs (AMD EPYC).", "r²SCAN+U single point with band energies (8 atoms, 400 k-points, bands at 29 k-points, spin-polarised): 30 s on 4 vCPUs (Intel Xeon Platinum 8259CL).", "Together these used 35 vCPU-minutes."]}}